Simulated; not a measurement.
{"formula": "SrInPuCl6", "space_group": "P-31c", "property": "orbital make-up of the electronic states", "method": {"name": "r²SCAN+U (U = 1 eV on Pu), with Löwdin's projections of the states", "program": "dft", "known_error": "We haven't tested it with a U on an f shell, and without a U another choice of orbitals often changes a share by 10 to 60% of itself, and typically moves a centre by 0.1 eV, or by 0.3 for an early metal's d and 0.7 for a metal's p."}, "notes": ["The DFT code projects the states on free atoms' orbitals, made orthogonal by Löwdin's method, and our own script averages over energy, so counts and shares are approximate.", "A shell's centre is the mean energy of the middle 80% of its filled states, over all its element's atoms, and its marks are the means around their 10% and 90% points. Its count includes its share of the bonds, so a formally empty shell has one too.", "Energies are from the valence-band top, and states are counted down to −12 eV, or −17 for In 5s, In 5p, Pu 6d and Cl 3p. A shell may have gaps between its marks, so its centre is a mean and needn't be a level. Weight in a distant band can pull a mark far out, and the centre too.", "The U lowers the filled states of the shell that it acts on and raises the empty ones, so these figures depend on its size.", "In reality the 5f states of Pu are much changed by spin–orbit coupling and by correlation, which are left out, so their figures are only a rough guide.", "The shares of the highest filled and the lowest empty state are means over any states that are degenerate with them. Those within 0.3 eV can differ, since a flatter band nearby can outweigh that state.", "The rest of the states lies in shells that aren't named, such as most elements' outer s, or in no orbital, as between the atoms. Most metals' empty p shells aren't projected on, so their neighbours' counts and shares take in part of that weight.", "The empty d shell of Sr is projected on for the shares, and not for the counts.", "The d shells of Sr and Pu are wide enough to take in part of the neighbours' states, so their weight in the filled states can be too high.", "These states are calculated without spin–orbit coupling, which would split In 5p.", "The remaining notes are on the crystal's structure and ground state.", "With spin–orbit coupling a gap in r²SCAN+U is usually too narrow, so it needn't be nearer the real one than the gap without.", "r²SCAN+U can choose the wrong magnetic order, or give one to a crystal that really has none."], "caution": "The crystal's structure or ground state is in some doubt; see the notes after the results.", "structure": {"cell": {"a": 7.461, "c": 12.868}, "sites": [["Sr", "2c", "1/3", "2/3", 0.25], ["In", "2b", 0, 0, 0], ["Pu", "2d", "2/3", "1/3", 0.25], ["Cl", "12i", 0.0161, 0.372, 0.6327]], "relaxed_in": "r²SCAN+U (U = 1 eV on Pu)", "starting_structure": "a calculated one from the Alexandria database"}, "values": {"filled_shells": {"In 5s": {"electrons_per_atom": 2.0, "centre_eV": -2.04, "lower_mark_eV": -4.3, "upper_mark_eV": -0.5}, "In 5p": {"electrons_per_atom": 0.6, "centre_eV": null, "lower_mark_eV": null, "upper_mark_eV": -2.4}, "Pu 6d": {"electrons_per_atom": 1.8, "centre_eV": null, "lower_mark_eV": null, "upper_mark_eV": -2.6}, "Pu 5f": {"electrons_per_atom": 5.2, "centre_eV": -0.55, "lower_mark_eV": -2.3, "upper_mark_eV": 0.0}, "Cl 3p": {"electrons_per_atom": 5.5, "centre_eV": -2.73, "lower_mark_eV": -3.6, "upper_mark_eV": -1.9}}, "shares_within_0.3_eV_of_the_valence_band_top_percent": {"Pu 5f": 88, "Cl 3p": 8, "In 5s": 2, "the rest": 1}, "shares_within_0.3_eV_of_the_conduction_band_bottom_percent": {"Pu 5f": 92, "Cl 3p": 5, "the rest": 1}, "shares_of_the_highest_filled_state_percent": {"Pu 5f": 94, "Cl 3p": 3, "In 5s": 2}, "shares_of_the_lowest_empty_state_percent": {"Pu 5f": 93, "Cl 3p": 4, "In 5p": 1, "Sr 4d": 1, "the rest": 1}, "other_spins_edge_below_the_valence_band_top_eV": 0.31, "other_spins_edge_above_the_conduction_band_bottom_eV": 1.64, "top_and_bottom_have_opposite_spins": false}, "ground_state": {"method": "r²SCAN+U", "program": "dft", "energy_above_hull_meV_per_atom": 53, "magnetic_order": "ferromagnetic", "kind_of_order_is_decided_in_this_method": false}, "notes_on_the_results": {"notes": ["Part of In 5p lies far down, among the s bands, which pull its lower mark down to −14.7 eV, and can pull its centre too, which comes out at −5.02 eV, so neither is given as a value.", "Part of Pu 6d lies far down, among the s bands, which pull its lower mark down to −14.9 eV, and can pull its centre too, which comes out at −5.78 eV, so neither is given as a value.", "The remaining notes are on the crystal's structure and ground state.", "The ground state's moments on plutonium are the spins alone, without the orbital moments that spin–orbit coupling brings. The real moments on plutonium, and their order, may be quite different, or they may vanish.", "The magnetic order is undecided, since the lowest states are too close to rank with confidence. The spins lie 7.4 Å or more apart and hardly couple, so they would be paramagnetic at all but the lowest temperatures.", "An order of the f orbitals strains the crystal by up to 0.4% and shifts atoms by up to 0.02 Å, which is averaged out in the structure that is given.", "The electrons with a U may settle in several states, and this is the lowest that a search found in this cell."]}, "run_times": {"this_property": ["r²SCAN+U single point with density of states, 2 runs (18 atoms, 48 k-points, 405-point k-mesh for the density of states, spin-polarised): 2.6 to 3.6 min each on 16 vCPUs (Intel Xeon).", "Of these, the runs added for the analysis of the shells (methods run: r²SCAN+U) used 57 vCPU-minutes.", "Of these, the runs added for the analysis of the band edges (methods run: r²SCAN+U) used 41 vCPU-minutes.", "A calculation may also rest on runs that weren't added for it."]}}